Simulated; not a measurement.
{"formula": "EuCu4As2", "space_group": "R-3m", "property": "phonon-limited electrical resistivity", "method": {"name": "An attempt at harmonic phonons and their coupling to each spin's electrons by linear response in PBEsol, without spin–orbit coupling", "program": "dft", "known_error": "It leaves out magnons and disorder of the spins, and in our tests it gave 0.24 to 0.79 times the measured resistivities of seven magnets that are ordered at 300 K, and Fe's current a polarisation of 21%, against 77% measured in a film (arXiv:2412.20531), but no crystal in those tests has f electrons among its bands."}, "notes": ["It's in PBEsol since we don't run r²SCAN's linear response on magnets.", "The remaining notes are on the crystal's structure and ground state.", "r²SCAN puts Eu's filled 4f levels too high, which narrows the gap of a compound of divalent Eu or closes it, and its volume can be 5% too small. It also binds trivalent Eu too weakly, by about 0.6 eV for each Eu atom beyond its usual error, in our test against measurement.", "A non-collinear magnetic order, of which none was calculated, may be lower.", "r²SCAN can choose the wrong magnetic order in a metal."], "structure": {"cell": {"a": 4.131, "c": 23.011}, "sites": [["Eu", "3a", 0, 0, 0], ["Cu", "6c", 0, 0, 0.1459], ["Cu", "6c", 0, 0, 0.4402], ["As", "6c", 0, 0, 0.2513]], "relaxed_in": "r²SCAN", "starting_structure": "a measured one from the Crystallography Open Database"}, "values": {"resistivity_300K_microohm_cm": null}, "ground_state": {"method": "r²SCAN", "program": "dft", "energy_above_hull_meV_per_atom": 24, "magnetic_order": "ferromagnetic"}, "notes_on_the_results": {"notes": ["No value is given. In PBEsol it has an imaginary harmonic phonon, of 4.5i meV at q = (0, 0.5, 1) in the reciprocal axes of the cell that is given. In this magnetic order the crystal may distort, or be held by its atoms' own motion, or the functional may be wrong. A mode this small can also come from too few k-points. In that phonon, Cu has 88% of the atoms' mean square displacement and As 12%. That displacement is 100% in the plane of a and b. Of the mean square motion between Cu and its nearest neighbours (Cu and As), 2% is along the bonds and the rest across them. The run stops at the first phonon past about 2.5i meV, so any that it hadn't reached may be more strongly imaginary. For the linear response, the crystal was first relaxed again in PBEsol, where its volume is 3.8% smaller. The moments within its atoms' spheres are 2% below the ground state's, and its net moment is 6.73 μB per formula unit, against the ground state's 6.87. PBEsol treats the f electrons of Eu as ordinary band electrons, which is wrong where they are nearly localised."]}, "run_times": {"this_property": ["PBEsol single point, 2 runs (7 atoms, spin-polarised): 11 s (100 k-points) and 37 s (864 k-points) on 4 vCPUs (Intel Xeon).", "PBEsol relaxation (7 atoms, 392 k-points, spin-polarised, 5 steps): 20 s on 16 vCPUs (Intel Xeon).", "PBEsol DFPT electron–phonon coupling with its ground state and Boltzmann resistivity, stopped early after an imaginary phonon (7 atoms, 432 k-points, 16-point q-mesh, spin-polarised): 24 min on 60 vCPUs (Intel Xeon).", "Together these used 24 vCPU-hours."]}}